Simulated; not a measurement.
{"formula": "LaIn3Cl6", "space_group": "P2_1/c", "property": "electric field gradients and quadrupole couplings", "method": {"name": "r²SCAN+rVV10", "program": "dft", "known_error": "In our tests on 74 crystals, 83 quadrupole couplings of various elements lay typically 10% from the measured ones, and within 25% four times in five, though small ones can be far off."}, "notes": ["The gradients are for atoms at rest. Vzz is the tensor's principal value of largest size. A coupling is the size of eQVzz/h, for the isotope's tabulated quadrupole moment Q (Stone, IAEA, INDC(NDS)-0833, 2021). A site's number counts its element's sites in the structure's order.", "Spin–orbit coupling is left out, which can move the gradients at and beside In. In our tests it moved some heavy elements' by next to nothing, and Bi's in Bi₂Se₃ by over half.", "The remaining notes are on the crystal's structure and ground state.", "The gap of a halide in r²SCAN+rVV10 is typically 25 to 35% too narrow, by our tests."], "caution": "Some of these results are doubtful; see the notes after them.", "values": {"sites": {"La": {"Vzz_1e21_V_per_m2": 3.94, "asymmetry": 0.93, "isotope": "139La", "quadrupole_coupling_size_MHz": 19.6, "highest_NQR_line_MHz": 3.82}, "In1": {"Vzz_1e21_V_per_m2": 2.36, "asymmetry": 0.45, "isotope": "115In", "quadrupole_coupling_size_MHz": 44.1, "highest_NQR_line_MHz": 7.22}, "In2": {"Vzz_1e21_V_per_m2": -2.52, "asymmetry": 0.45, "isotope": "115In", "quadrupole_coupling_size_MHz": 47.0, "highest_NQR_line_MHz": 7.7}, "Cl1": {"Vzz_1e21_V_per_m2": 3.18, "asymmetry": 0.99, "isotope": "35Cl", "quadrupole_coupling_size_MHz": 6.28, "highest_NQR_line_MHz": 3.61}, "Cl2": {"Vzz_1e21_V_per_m2": 2.92, "asymmetry": 0.24, "Vzz_axis": "towards a neighbouring La", "isotope": "35Cl", "quadrupole_coupling_size_MHz": 5.77, "highest_NQR_line_MHz": 2.91}, "Cl3": {"Vzz_1e21_V_per_m2": -1.89, "asymmetry": 0.83, "Vzz_axis": "at 78° to its shortest bond (to La)", "isotope": "35Cl", "quadrupole_coupling_size_MHz": 3.74, "highest_NQR_line_MHz": 2.07}}}, "structure": {"cell": {"a": 7.221, "b": 8.388, "c": 12.009, "beta": 120.38}, "sites": [["La", "2a", 0, 0, 0], ["In", "2d", 0.5, 0, 0.5], ["In", "4e", 0.298, 0.0793, 0.7573], ["Cl", "4e", 0.0712, 0.0699, 0.2462], ["Cl", "4e", 0.2246, 0.7149, 0.0791], ["Cl", "4e", 0.3758, 0.1533, 0.0441]], "relaxed_in": "r²SCAN+rVV10", "starting_structure": "a calculated one from the Alexandria database"}, "ground_state": {"method": "r²SCAN+rVV10", "program": "dft", "energy_above_hull_meV_per_atom": 81, "magnetic_order": "none"}, "notes_on_the_results": {"notes": ["By Löwdin's projections, Cl1's p orbital along the axis of Vzz holds 1.77 electrons, and the two across it 1.83 each on average; Cl2's p orbital along the axis of Vzz holds 1.75 electrons, and the two across it 1.85 each on average; Cl3's p orbital along the axis of Vzz holds 1.84 electrons, and the two across it 1.79 each on average. These counts move charge from anions to cations, so they compare only between sites with like neighbours, and to about 0.03 electron. In our tests an imbalance of under 0.2 electron followed the gradient poorly.", "Where the asymmetry is near 1, Vzz's sign and axis say little."]}, "run_times": {"this_property": ["r²SCAN+rVV10 single point with electric field gradients (20 atoms, 60 k-points): 12 s on 16 vCPUs (AMD EPYC).", "r²SCAN+rVV10 single point (20 atoms, 60 k-points): 26 s on 16 vCPUs (Intel Xeon).", "Together these used 10 vCPU-minutes."]}}